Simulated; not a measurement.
{"series": "Loss of Me from TaMeZ4 as a radical, in the gas", "what_changes": "the ligand Z, which stays", "about": "These values are gathered from the members' own records, and the series may have further members that aren't given here. A pair of members is compared in the methods that have both. The methods disagree on it if two put it in opposite orders, each by more than any stated margin, and it's otherwise too close to tell if one is within that margin. Signs are counted likewise. A percentage is null where the mean size is within the margin. Agreement between methods doesn't show that they're right.", "quantities": [{"quantity": "the reaction's enthalpy at 298 K, in kJ/mol", "methods_and_checks": ["Single points, in Gaussian bases, on PBE0-D3(BJ) structures, with shared vibrational and spin–orbit terms. CCSD(T) is in a triple-zeta basis, with MP2's correction to quadruple zeta. A member may never have been made. The check that follows covers only the members that are marked as within it. On 30 measured transition metals' bond enthalpies (nearly all to F, Cl or methyl, and none of them to Zr or Hf), ωB97M-V is off by a mean of 18 kJ/mol (4.8%), and passes the marks that were set beforehand."], "members": [{"member": "TaMe5 (Z = Me)", "note": "It's within the check.", "ωB97M-V": 233.1, "PBE0-D3(BJ)": 229.8, "r²SCAN-D4": 222.2, "ωB97M(2)": 242.5, "CCSD(T)": 238.0}, {"member": "TaMeF4 (Z = F)", "note": "It's within the check.", "ωB97M-V": 289.6, "PBE0-D3(BJ)": 284.9, "r²SCAN-D4": 278.2, "ωB97M(2)": 295.2, "CCSD(T)": 290.1}, {"member": "TaMeCl4 (Z = Cl)", "note": "It's within the check.", "ωB97M-V": 221.3, "PBE0-D3(BJ)": 224.0, "r²SCAN-D4": 217.7, "ωB97M(2)": 232.6, "CCSD(T)": 226.0}], "agreement": {"margin": 4.0, "all methods": {"on_each_member's_sign": {"agree": 3, "disagree": 0}, "on_each_pair's_order": {"agree": 3, "disagree": 0}}, "PBE0-D3(BJ) against ωB97M-V": {"on_each_member's_sign": {"agree": 3, "disagree": 0}, "on_each_pair's_order": {"agree": 3, "disagree": 0}, "mean_difference": -1.77, "mean_absolute_difference_as_percent_of_the_mean_size": 1.4, "mean_absolute_difference_in_changes_between_members_as_percent_of_their_mean_size": 10.8}, "r²SCAN-D4 against ωB97M-V": {"on_each_member's_sign": {"agree": 3, "disagree": 0}, "on_each_pair's_order": {"agree": 3, "disagree": 0}, "mean_difference": -8.63, "mean_absolute_difference_as_percent_of_the_mean_size": 3.5, "mean_absolute_difference_in_changes_between_members_as_percent_of_their_mean_size": 11.4}, "ωB97M(2) against ωB97M-V": {"on_each_member's_sign": {"agree": 3, "disagree": 0}, "on_each_pair's_order": {"agree": 3, "disagree": 0}, "mean_difference": 8.77, "mean_absolute_difference_as_percent_of_the_mean_size": 3.5, "mean_absolute_difference_in_changes_between_members_as_percent_of_their_mean_size": 8.3}, "CCSD(T) against ωB97M-V": {"on_each_member's_sign": {"agree": 3, "disagree": 0}, "on_each_pair's_order": {"agree": 3, "disagree": 0}, "mean_difference": 3.37, "mean_absolute_difference_as_percent_of_the_mean_size": 1.4, "mean_absolute_difference_in_changes_between_members_as_percent_of_their_mean_size": 6.4}}}, {"quantity": "the length of the bond that breaks, in Å", "methods_and_checks": ["Relaxed in PBE0-D3(BJ), in the DFT code. On 33 measured gas-phase bond lengths, PBE0-D3(BJ) is off by a mean of 0.009 Å (0.5%), and passes the marks that were set beforehand."], "members": [{"member": "TaMe5 (Z = Me)", "PBE0-D3(BJ)": 2.164}, {"member": "TaMeF4 (Z = F)", "PBE0-D3(BJ)": 2.119}, {"member": "TaMeCl4 (Z = Cl)", "PBE0-D3(BJ)": 2.13}]}]}